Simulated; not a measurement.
{"formula": "LaSc5Ag4", "space_group": "P4/mmm", "property": "Bader charges", "method": {"name": "r²SCAN, with Bader's analysis of the density", "program": "our DFT code", "known_error": "In our tests on over 100 crystals, our DFT code's and VASP's mean charges of an element differed by 0.01 e in the median, and by about 0.3 e at most, in perchlorates, where our DFT code's match a calculation with all the electrons."}, "notes": ["Sites are numbered by element in the order of the structure's list, and are given only where an element's atoms differ by 0.05 e or more.", "A Bader charge is not an oxidation state: in a salt it's usually smaller, and in an alloy it also counts how the atoms share the space.", "Our own script averages the atoms' charges, and gives any maximum of the density on a bond between two like atoms of a non-metal or metalloid to those atoms.", "Electrons between the atoms, as in an electride, count as an atom's unless the density has a maximum there."], "structure": {"cell": {"a": 3.42, "c": 18.929}, "sites": [["La", "1a", 0, 0, 0], ["Sc", "1d", 0.5, 0.5, 0.5], ["Sc", "2h", 0.5, 0.5, 0.1405], ["Sc", "2h", 0.5, 0.5, 0.3196], ["Ag", "2g", 0, 0, 0.228], ["Ag", "2g", 0, 0, 0.4109]], "relaxed_in": "r²SCAN", "starting_structure": "a calculated one from the Alexandria database"}, "values": {"mean_charges_e": {"La": -0.21, "Sc": 1.36, "Ag": -1.65}, "charges_of_unlike_sites_e": {"Sc1": 1.55, "Sc2": 1.08, "Sc3": 1.55, "Ag1": -1.74, "Ag2": -1.56}, "mean_basin_volumes_Å3": {"La": 35.9, "Sc": 14.1, "Ag": 28.8}}, "ground_state": {"method": "r²SCAN", "program": "our DFT code", "energy_above_hull_meV_per_atom": 38, "magnetic_order": "none"}, "run_times": {"this_property": ["Our DFT code, r²SCAN single point with Bader charges (10 atoms, 400 k-points): 36 s on 4 vCPUs (AMD EPYC)."]}}